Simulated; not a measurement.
{"formula": "ScMn6Sn6", "space_group": "P6/mmm", "property": "dilute substitutional solute", "of": {"solute": "Cr"}, "method": {"name": "r²SCAN supercell, relaxed in a fixed cell and corrected for its strain", "program": "dft", "known_error": "In pure non-magnetic metals, plain r²SCAN missed 22 measured heats of solution by 0.13 eV on average and up to 0.5, 32 changes of volume by 0.6 Å³ and up to 3.8, with transition metals' the worst, and 18 bindings with a vacancy by 0.07 eV and up to 0.2, and all three heats at saturation were 0.3 to 0.7 eV too high; no compound was checked; no magnet was checked in this functional."}, "notes": ["One atom of Cr took the place of one of Mn or Sn or Sc in an antiferromagnetic supercell of 52 atoms that repeats every 10.6 Å, and the atoms were relaxed in the fixed cell. Each of six unlike sites was calculated.", "An element's sites are numbered in the order in which the structure lists them.", "The values leave out spin–orbit coupling.", "The remaining notes are on the crystal's structure and ground state.", "r²SCAN can give a metal moments that are too large, or that the real one lacks, and can choose the wrong order.", "r²SCAN's large moments on Mn made several metals' volumes over 5% too large in our tests."], "caution": "The crystal's structure or ground state is in some doubt; see the notes after the results.", "structure": {"cell": {"a": 5.57, "c": 9.061}, "sites": [["Sc", "1a", 0, 0, 0], ["Mn", "6i", 0.5, 0, 0.2466], ["Sn", "2c", "1/3", "2/3", 0], ["Sn", "2d", "1/3", "2/3", 0.5], ["Sn", "2e", 0, 0, 0.3324]], "relaxed_in": "r²SCAN", "starting_structure": "a calculated one from the Materials Project"}, "values": {"replaces": "Mn", "heat_of_solution_from_its_element_eV": 0.26, "chemical_potential_of_the_replaced_atom_for_that_heat_from_its_element_eV": -0.1, "heat_of_solution_at_saturation_eV": 0.26, "change_of_volume_Å3_per_solute_atom": 2.3, "solute_moment_μB": 3.1}, "ground_state": {"method": "r²SCAN", "program": "dft", "energy_above_hull_meV_per_atom": 3, "magnetic_order": "antiferromagnetic", "kind_of_order_is_decided_in_this_method": false}, "notes_on_the_results": {"notes": ["Its heat of solution on Mn is 0.26 eV, counted from antiferromagnetic bcc Cr (space group Im-3m). That is for the growth of the host that favours the solute most, with a chemical potential, counted from the element at 0 K, of −0.10 eV for Mn, in equilibrium with elemental Sn and solid Mn₃Sn₂ from the Materials Project. The heat would be 0.30 eV on Mn, 0.70 eV on Sn2, 0.71 eV on Sc, 0.73 eV on Sn1 and 1.33 eV on Sn3, in the growth that favours each. So those differences needn't be site preferences. The Cr prefers the site of Mn to that of Sc by 0.45 eV where the host is grown poorest in Mn or Sc, and the site of Mn to that of Sn2 by 0.42 eV where it is poorest in Sn. None of the compounds of Cr that were calculated would form first in that growth, so the heat at saturation is the same. The higher the heat at saturation, the less dissolves. r²SCAN puts the magnetic metal Cr too low in energy beside many of its compounds, so a heat that is counted from it may be some tenths of an eV too high, above all where the solute loses its moment.", "With the Cr on Mn, relaxing moves the nearest atoms: 6 Sn by under 0.01 Å on average; 4 Mn by under 0.01 Å on average. The Cr ends 0.09 Å off the site, and as nearest neighbours has 4 Mn at 2.69 to 2.87 Å and 6 Sn at 2.74 to 2.91 Å. By the cell's stress and the host's bulk modulus, each atom of Cr would swell the crystal by 2.3 Å³, or 12% of a mean atom's volume. The Cr has a moment of 3.13 μB. A real solute's may fluctuate or be screened, which this calculation can't show, and its size and heat depend on it. The cell has a net moment of 0.35 μB, against the solute's.", "On Mn the Cr would change the volume by +3.0 Å³, has a moment of 3.20 μB, and has 4 Mn at 2.70 to 2.87 Å and 6 Sn at 2.76 to 2.90 Å. On Sn2 it would change the volume by −1.5 Å³, has a moment of 3.64 μB, and has 6 Mn at 2.70 to 2.94 Å and 3 Sn at 3.09 to 3.12 Å. On Sc it would change the volume by −0.8 Å³, has a moment of 3.94 μB, and has 8 Sn at 2.91 to 3.22 Å and 12 Mn at 3.56 to 3.62 Å. On Sn1 it would change the volume by −2.5 Å³, has a moment of 3.35 μB, and has 6 Mn at 2.58 to 2.91 Å, 3 Sn at 3.01 to 3.10 Å and 3 Sc at 3.15 to 3.26 Å.", "No site between the atoms was calculated. Each cell was relaxed again after the Cr had been pushed 0.3 Å off its place, so that no symmetry could hold it. That gained no more than 0.02 eV. A lower form may still have been missed. Zero-point motion and the entropy of vibrations are left out.", "The remaining notes are on the crystal's structure and ground state.", "The magnetic order is undecided, since the lowest states are too close to rank with confidence.", "In its magnetic order, a distortion strains the crystal by up to 0.7% and shifts atoms by up to 0.03 Å, which is averaged out in the structure that is given."]}, "run_times": {"this_property": ["Choice of a supercell: 3 s on 16 vCPUs (Intel Xeon).", "r²SCAN single point (26 atoms, 360 k-points, spin-polarised): 7 s on one H100 GPU.", "r²SCAN single point, 20 runs (spin-polarised): from 57 s (52 atoms, 3×3×3 k-mesh) to 13 min (52 atoms, 180 k-points) on 16 vCPUs, summing to 94 min.", "r²SCAN relaxation in a fixed cell, 18 runs (52 atoms, 3×3×3 k-mesh, spin-polarised): from 87 s (4 steps) to 5.9 min (5 steps) on 16 vCPUs, summing to 73 min.", "Together these used 45 vCPU-hours and 7 s of an H100.", "Its runs, timed or not, include those on the perfect crystal, but not any shared ones behind its elements' energies and its competing phases."]}}